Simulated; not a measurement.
{"property": "XPS core-level shifts at a defect", "host": "bixbyite Sc₂O₃", "formula": "Sc2O3", "space_group": "Ia-3", "defect": "Al on a site of Sc", "symbol": "Al_Sc(0)", "charge": 0, "series": ["Core-level shifts of the host's atoms around a guest on a site of Sc in bixbyite Sc₂O₃"], "method": "Every value is calculated by DFT, and not measured, in the plane-wave PAW program VASP 6.6.1. The cell has 160 sites, on a lattice from r²SCAN in our DFT code, with one mean-value k-point, a cutoff of 410 eV and the PAW files Al_GW, O and Sc_sv. The start is the lowest state of this charge in an earlier search of many sites, shapes and spins, in r²SCAN and HSE06. Its relaxation is in the meta-GGA r²SCAN, as a closed shell. That state's bonds, charges and core levels are used to choose at most three atoms, within 5.5 Å of the defect. On that structure, r²SCAN, the screened hybrid HSE06 and the GGA PBEsol give each one's binding energy as the difference of two total energies (ΔSCF), without and with a whole core hole. Its electron leaves the cell, the valence electrons relax, and the atoms and the other core electrons are held. The hole has no spin, and there is no spin–orbit coupling. Such an energy holds a constant of the PAW file, so only its shift is given, from a reference in the same supercell. Our own code aligns each cell with the perfect one by its far atoms' core levels, and takes out the potential of a charged defect's images, as Kumagai and Oba's point charges (Phys. Rev. B 89, 195205) in the crystal's calculated static permittivity. Bader charges are from critic2, with the smooth valence density summed in the whole density's basins, so they can differ from all-electron ones. The warm-ups start from neutral atoms' density, which in a charged cell draws a harmless warning from VASP's mixer (BRMIX).", "definitions": "A positive shift is to a higher binding energy. It's that between two peaks of one sample, with one Fermi level, in the limit of few defects. A defect that moves the Fermi level also moves all the peaks together, which isn't counted. A charged defect's own potential is counted, with no screening by free carriers or by a nearby defect of the other sign. The initial-state part is from the Kohn–Sham core level in the ground state, and the screening part is the rest, which is negative where the electrons screen the hole better than at the reference. The final state is the one that an SCF with a closed shell reached, and there are no satellites, widths or intensities. Few atoms lie beside a dilute defect, so a shift doesn't show that its peak could be seen. A small v is a vacancy.", "lab_check": "This method missed its lab check, whose mark was a mean miss of 25%. On 36 shifts of a host's atom with one or two known bonds changed, r²SCAN's mean miss was 0.63 eV, or 56% of the measured shifts' mean size (59% in HSE06 and 52% in PBEsol). Of the 34 that were measured at 0.3 eV or more, it gave 33 the right sign and 1 almost no shift, but it gave the smaller shift of Si–H in silicon the wrong sign. All are lines of O, C, Si, Ge or As, so no metal's line was checked, and none was measured at a lone defect in a bulk crystal. They are of the same bond at a surface, at an interface or in a film, where its strain, screening and charge differ. Our shift was too large in 13 of the 14 where our defect was charged (mostly O–H), and too small in 15 of the 22 where it was neutral. On 6 shifts between two forms of a guest, mostly in heavily doped or implanted samples, r²SCAN's mean miss was 2.55 eV (89%), with every sign right. Most of that miss is from two shifts in SiO₂ between forms of opposite charge, which it made about 2.5 times too large.", "known_error": "In our tests in r²SCAN, a cell about twice as large moved 35 shifts at 16 charged defects by a mean 0.02 eV (1.5% of their mean size) and at most 0.08, and 12 shifts at 6 neutral ones by a mean 0.04 eV (6%) and at most 0.15, at a deep defect in silicon. A cutoff of 600 eV with harder PAW files for the light elements moved 20 shifts by a mean 0.01 eV (0.7%). Like atoms' core levels in the perfect cells differ by up to 0.04 eV, and mostly by under 0.01, so a shift of under 0.1 eV means little. Searching 61 defects again, with three times the random moves, found a lower state at 7 of their 183 stable charges (4%).", "notes": ["Al's own line isn't given, as this defect is the reference for Al's other forms in this crystal."], "lines": [{"line": "O 1s", "atom": "O7", "which": "the O whose bonds the defect changes most, or one of several such, which is on or near a site of its own, 2.0 Å from the nearest part of the defect", "neighbours_in_r²SCAN": "1 Al at 1.97 Å and 3 Sc at 2.10 to 2.16 Å", "Bader_charge_in_r²SCAN_e": -1.46, "against": "the line of O in the perfect crystal", "shift_eV": {"r²SCAN": -0.02, "HSE06": -0.03, "PBEsol": -0.01}, "agreement_between_methods": "The three methods agree that it's within 0.1 eV of zero. They span 0.02 eV.", "parts_in_r²SCAN_eV": {"initial_state": -0.15, "screening": 0.13}, "alignment_and_images_included_in_r²SCAN_eV": -0.02, "reference_sites_in_r²SCAN": [{"neighbours": "4 Sc at 2.08 to 2.16 Å", "Bader_charge_e": -1.38}]}, {"line": "Sc 2p", "atom": "Sc18", "which": "of the Sc at and around the defect, the one with the largest initial-state shift, which is on or near a site of its own, 4.9 Å from the nearest part of the defect", "neighbours_in_r²SCAN": "6 O at 2.11 to 2.13 Å", "Bader_charge_in_r²SCAN_e": 2.08, "against": "the line of Sc on the same kind of site in the perfect crystal", "shift_eV": {"r²SCAN": 0.03, "HSE06": 0.03, "PBEsol": 0.03}, "shift_from_the_mean_line_of_all_its_sites_eV": {"r²SCAN": 0.1, "HSE06": 0.12, "PBEsol": 0.09}, "agreement_between_methods": "The three methods agree that it's within 0.1 eV of zero. They span 0.00 eV.", "parts_in_r²SCAN_eV": {"initial_state": 0.04, "screening": -0.01}, "alignment_and_images_included_in_r²SCAN_eV": -0.02, "reference_sites_in_r²SCAN": [{"is_this_atom's": true, "share": 0.25, "neighbours": "6 O at 2.12 Å", "Bader_charge_e": 2.08, "shift_from_the_mean_eV": 0.07}, {"share": 0.75, "neighbours": "6 O at 2.08 to 2.16 Å", "Bader_charge_e": 2.07, "shift_from_the_mean_eV": -0.02}]}], "structure_in_r²SCAN": {"shape": "One Al lies on a 6-fold site of Sc, with 6 O at 1.97 Å. The site of Sc that holds Al is of kind 1 of 2, which has 6 O at 2.12 Å in the perfect crystal.", "largest_force_eV_per_Å": 0.02, "triplet_above_the_closed_shell_at_this_structure_and_k_point_eV": 4.62, "nearest_and_most_shifted_atoms": {"columns": "atom, x, y and z (Å from the defect's middle), Bader charge (e), and initial-state shift (eV; O 1s and Sc 2p) from its own site in the perfect crystal, or for one of the defect's own atoms from its reference", "rows": ["Al1 0.000 0.000 0.000 +2.52 –", "O2 1.237 -0.821 -1.293 -1.46 -0.15", "O3 -0.822 1.292 -1.237 -1.46 -0.15", "O4 -1.237 0.821 1.293 -1.46 -0.15", "O5 0.822 -1.293 1.238 -1.46 -0.15", "O6 1.293 1.238 0.822 -1.46 -0.15", "O7 -1.294 -1.238 -0.821 -1.46 -0.15", "Sc8 2.422 -2.063 0.019 +2.07 +0.01", "Sc9 2.063 0.018 2.422 +2.07 +0.01", "Sc10 -0.018 2.422 2.063 +2.07 +0.01", "Sc11 -2.422 2.063 -0.018 +2.07 +0.01", "Sc12 -2.063 -0.018 -2.421 +2.07 +0.01", "Sc13 0.018 -2.422 -2.063 +2.07 +0.01", "Sc14 0.011 2.437 -2.789 +2.07 +0.02", "Sc15 2.789 0.011 -2.437 +2.07 +0.02", "Sc16 2.437 2.789 -0.011 +2.07 +0.02", "Sc17 0.000 4.913 0.001 +2.08 +0.04", "Sc18 -0.001 -4.914 -0.001 +2.08 +0.04"]}, "primitive_cell_Å": ["4.9169 4.9169 4.9169", "4.9169 -4.9169 -4.9169", "-4.9169 4.9169 -4.9169"], "supercell_matrix": [[1, 2, 1], [-2, -1, -1], [-1, 0, 1]], "nearest_image_Å": 13.9}, "run_times": ["r²SCAN relaxation in VASP, with core levels and a triplet's single point (160 atoms): 793 s on 16 vCPUs (AMD EPYC).", "r²SCAN relaxation of the perfect cell in VASP, with core levels (160 atoms): 527 s on 16 vCPUs (AMD EPYC).", "r²SCAN single point in VASP, and its Bader charges in critic2, 2 runs (160 atoms): 238 to 427 s each on 16 vCPUs (AMD EPYC).", "r²SCAN single points without a core hole and with each, in VASP, from a semilocal warm-up, 3 runs (160 atoms): 602 to 2,756 s each on 16 vCPUs (AMD EPYC).", "HSE06 single point without a core hole, in VASP, from a semilocal warm-up, 2 runs (160 atoms): 1,832 to 2,048 s each on 16 vCPUs (AMD EPYC, Intel Xeon).", "HSE06 single point with a core hole, in VASP, from a semilocal warm-up, 5 runs (160 atoms): 1,526 to 2,953 s each on 16 vCPUs (AMD EPYC, Intel Xeon).", "PBEsol single points without a core hole and with each, in VASP, from a semilocal warm-up, 3 runs (160 atoms): 610 to 1,525 s each on 16 vCPUs (AMD EPYC).", "PBEsol single point without a core hole, in VASP, from a semilocal warm-up (160 atoms): 157 s on 16 vCPUs (AMD EPYC)."]}